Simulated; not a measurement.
{"material": "amorphous Al₂Hf₂O₇ on monolayer WSe₂", "family": "amorphous insulators on monolayer channels", "design": {"channel": "WSe2", "host": "Hf", "guest": "Al", "share": 0.5, "nitrogen": 0}, "what": "one periodic stack of amorphous Al₂Hf₂O₇ and monolayer WSe₂, with two interfaces", "formula": "Al24Hf24W12H8O88Se24", "method": "A stack is periodic, with one perfect trigonal prismatic sheet of 12 formula units between the two faces of a film of the insulator. The film was melted and quenched alone by the learned potential PET-MAD, with every mass set to 25 u, and four hydrogens on each face, which extra anions balance (two H₂O in an oxide). Restraints kept it within 21 Å, the anions apart, and each hydrogen on an anion near its face. That potential, with D3's dispersion, laid the sheet on the film and set the stack's height. Then r²SCAN+rVV10 relaxed its atoms for up to about eight steps at Γ, and r²SCAN at one other k-point lined up the sheet and the film's middle by the potentials at their atoms. The insulator's edges are medians over 6 cells of the glass alone, which PET-MAD quenched and r²SCAN relaxed. They are from PBE0 with 1/ε∞ of exact exchange, in one snapshot of PET-MAD's zero-point and 300 K vibrations. The sheet is cut from the 2H crystal, as r²SCAN+rVV10 relaxes that. Its edges are the free sheet's in HSE06, each moved as spin–orbit coupling moves r²SCAN's. The code is our DFT code, but for the crystal, the spin–orbit shifts and the glass's ε∞, which are VASP's.", "check_against_measurements": {"summary": "This method failed its check, against 20 barriers for holes by photoemission on MoS₂ and WS₂ of one or more layers. A change of insulator was 1.31 eV off (root mean square), where 0.5 was allowed and predicting no change gives 1.28. The values were 1.0 eV off, and the worst, one each of TiO₂ and ZnO, 2.5 eV. Three changes of channel on silica were 0.95 eV off, against 0.57. Six conduction edges by internal photoemission were from 0.4 eV too low to 1.4 eV too high. These figures are from before hydrogen was tethered to the anions in the melt. The channel's gap, which the barrier for electrons subtracts, is unchecked, as are the density, the permittivity and the bonds.", "properties": {}}, "caveats": ["The barriers rest on the dipoles of the film's faces, which the potential and the assumed amount of hydrogen set, and the standard errors leave that out. The potential feels no long-range field, and nothing keeps a film unpolarised. So a stack's barriers are for the film's middle, between faces whose own can differ by 2 eV. An insulator that is grown on a sheet may meet it quite differently, and its screening of the sheet's gap isn't included.", "A stack has a gap if r²SCAN gives it over 0.3 eV at its one k-point. The others are averaged in, and the mean is unsound if they are the majority.", "By our own rule, a cell is partly crystallised if its cations' strongest Bragg peak is over half a perfect crystal's. Glassy ones have 0.15 to 0.4 of it, and some lie between.", "The hybrid's gaps of these glasses can miss those of real films by about 2 eV either way. Silica's is 9.9 eV against a measured 8.9 (Afanas'ev and Stesmans, 2000).", "The quick quench leaves defects in some films, such as molecules of water, or silicon with under four anions."], "this_stack": {"electron_barrier_ev": 1.013, "hole_barrier_ev": 3.866, "r2scan_gap_at_one_k_point_ev": 2.281}, "mean_of_all_stacks": {"electron_barrier_ev": 1.553, "hole_barrier_ev": 3.326, "percent_with_a_gap": 100.0}, "partly_crystallised": false, "strongest_bragg_peak_of_the_cations": 0.293, "closest_pair_across_without_hydrogen": {"atoms": "Se–O", "angstrom": 2.96}, "hydrogens_on_no_anion": 0, "quench_ps": 14.7, "structure_from_learned_potential": {"lattice_angstrom": [[11.424, 0.0, 0.0], [-5.712, 9.894, 0.0], [0.0, 0.0, 25.25]], "sites_fractional": [["W", 0.142, 0.6447, 0.065], ["Se", 0.8067, 0.3112, 0.0003], ["Se", 0.8069, 0.3099, 0.1299], ["W", 0.3065, 0.9759, 0.0649], ["Se", 0.9746, 0.6441, 0.9991], ["Se", 0.9751, 0.6451, 0.1305], ["W", 0.1402, 0.1436, 0.0651], ["Se", 0.8072, 0.8109, 0.9995], ["Se", 0.8079, 0.8104, 0.1314], ["W", 0.3072, 0.4776, 0.0654], ["Se", 0.9736, 0.1433, 0.9996], ["Se", 0.9744, 0.1443, 0.1314], ["W", 0.4743, 0.8105, 0.0656], ["Se", 0.1406, 0.4769, 0.9992], ["Se", 0.1403, 0.4775, 0.1311], ["W", 0.4737, 0.3121, 0.065], ["Se", 0.1407, 0.9774, 0.999], ["Se", 0.1402, 0.9767, 0.1308], ["W", 0.6405, 0.6441, 0.0655], ["Se", 0.3068, 0.3111, 0.9992], ["Se", 0.3065, 0.3103, 0.1308], ["W", 0.8072, 0.977, 0.0657], ["Se", 0.4743, 0.6442, 0.9996], ["Se", 0.4739, 0.6433, 0.1317], ["W", 0.6401, 0.1421, 0.0649], ["Se", 0.3086, 0.8105, 0.9991], ["Se", 0.3075, 0.8109, 0.1314], ["W", 0.8071, 0.4787, 0.0652], ["Se", 0.4738, 0.1442, 0.9993], ["Se", 0.473, 0.1439, 0.1298], ["W", 0.9742, 0.8109, 0.0649], ["Se", 0.641, 0.4783, 0.9992], ["Se", 0.6402, 0.4773, 0.131], ["W", 0.9746, 0.3103, 0.0651], ["Se", 0.6413, 0.9765, 0.9993], ["Se", 0.6407, 0.9773, 0.1316], ["Hf", 0.8987, 0.119, 0.5343], ["O", 0.1376, 0.6202, 0.6407], ["Al", 0.5153, 0.3179, 0.5064], ["O", 0.9268, 0.607, 0.7572], ["O", 0.4604, 0.9083, 0.4805], ["Al", 0.5566, 0.1862, 0.6557], ["Al", 0.508, 0.1906, 0.3923], ["O", 0.4378, 0.1234, 0.604], ["O", 0.0948, 0.2271, 0.3973], ["O", 0.8114, 0.048, 0.3689], ["Hf", 0.3997, 0.2336, 0.2823], ["O", 0.8348, 0.7958, 0.3598], ["O", 0.4573, 0.455, 0.5228], ["O", 0.0444, 0.2046, 0.7111], ["O", 0.9207, 0.102, 0.6161], ["Hf", 0.6415, 0.7756, 0.3381], ["O", 0.0131, 0.8021, 0.6889], ["O", 0.6376, 0.4441, 0.761], ["O", 0.7836, 0.1442, 0.4755], ["O", 0.9339, 0.2739, 0.8953], ["Al", 0.5473, 0.4974, 0.5944], ["Hf", 0.552, 0.7012, 0.6875], ["O", 0.9068, 0.336, 0.3917], ["O", 0.2967, 0.4666, 0.4541], ["Hf", 0.0336, 0.9211, 0.5201], ["Hf", 0.8266, 0.5568, 0.5415], ["O", 0.2064, 0.6094, 0.7526], ["O", 0.4624, 0.2014, 0.7096], ["O", 0.4365, 0.341, 0.6332], ["O", 0.7819, 0.7406, 0.7257], ["O", 0.2098, 0.5467, 0.3552], ["Hf", 0.7921, 0.4041, 0.7452], ["O", 0.3432, 0.2041, 0.5251], ["O", 0.2131, 0.2741, 0.5941], ["Al", 0.6965, 0.7972, 0.5586], ["Hf", 0.8221, 0.707, 0.6484], ["Al", 0.4387, 0.504, 0.2858], ["O", 0.0845, 0.5464, 0.4513], ["O", 0.731, 0.307, 0.6717], ["O", 0.6212, 0.5558, 0.6643], ["Al", 0.0771, 0.9841, 0.2762], ["O", 0.1832, 0.9126, 0.4763], ["O", 0.6942, 0.9038, 0.281], ["O", 0.3716, 0.1063, 0.3467], ["O", 0.6578, 0.8939, 0.7126], ["O", 0.0841, 0.3736, 0.639], ["O", 0.8222, 0.2522, 0.5721], ["Hf", 0.7244, 0.0001, 0.6486], ["Hf", 0.2755, 0.0577, 0.7407], ["O", 0.397, 0.0506, 0.4355], ["Hf", 0.2773, 0.5572, 0.6245], ["O", 0.5646, 0.0334, 0.6583], ["O", 0.7708, 0.5728, 0.4141], ["O", 0.9869, 0.5202, 0.5555], ["Al", 0.8208, 0.0663, 0.2942], ["O", 0.0499, 0.3199, 0.5012], ["O", 0.5188, 0.8187, 0.3851], ["Al", 0.0866, 0.2015, 0.6447], ["O", 0.4445, 0.6617, 0.305], ["O", 0.9199, 0.0965, 0.8095], ["Al", 0.4669, 0.5816, 0.4774], ["O", 0.1165, 0.9892, 0.3464], ["Al", 0.4793, 0.9411, 0.4125], ["O", 0.818, 0.2146, 0.2834], ["O", 0.7143, 0.6499, 0.5688], ["O", 0.3172, 0.8349, 0.3722], ["O", 0.3979, 0.3746, 0.338], ["O", 0.3813, 0.8702, 0.5731], ["O", 0.2617, 0.9027, 0.6749], ["Hf", 0.3676, 0.016, 0.5207], ["O", 0.974, 0.929, 0.4398], ["Al", 0.9246, 0.7117, 0.3248], ["O", 0.229, 0.1052, 0.2489], ["O", 0.5154, 0.3245, 0.436], ["Hf", 0.235, 0.3179, 0.5179], ["Hf", 0.1082, 0.6769, 0.7124], ["Hf", 0.7584, 0.3482, 0.2884], ["O", 0.6127, 0.109, 0.3918], ["O", 0.4472, 0.397, 0.2386], ["O", 0.8571, 0.5566, 0.6252], ["Al", 0.0889, 0.1657, 0.7727], ["Al", 0.9316, 0.2545, 0.8285], ["Al", 0.0928, 0.4911, 0.5159], ["O", 0.8216, 0.2964, 0.7959], ["O", 0.9122, 0.7163, 0.4924], ["O", 0.1787, 0.0898, 0.6581], ["Al", 0.5042, 0.8552, 0.5358], ["O", 0.8053, 0.4137, 0.4811], ["Al", 0.8842, 0.7524, 0.4244], ["O", 0.0789, 0.0048, 0.7729], ["Hf", 0.9273, 0.4167, 0.6266], ["O", 0.2487, 0.4436, 0.2664], ["O", 0.0993, 0.325, 0.7996], ["Hf", 0.1282, 0.4105, 0.4103], ["O", 0.8831, 0.5343, 0.3283], ["O", 0.6355, 0.4097, 0.5575], ["Hf", 0.1347, 0.4192, 0.7293], ["O", 0.5661, 0.2201, 0.2525], ["O", 0.8117, 0.4626, 0.2257], ["O", 0.0206, 0.736, 0.3886], ["O", 0.5622, 0.1827, 0.5102], ["O", 0.3121, 0.4653, 0.6922], ["O", 0.9732, 0.4489, 0.7079], ["O", 0.8015, 0.7125, 0.8226], ["O", 0.5439, 0.7307, 0.5168], ["Hf", 0.4517, 0.3855, 0.7126], ["Hf", 0.9867, 0.0397, 0.377], ["Al", 0.3572, 0.7068, 0.3517], ["O", 0.0746, 0.1197, 0.5151], ["O", 0.5609, 0.6176, 0.4193], ["Al", 0.1246, 0.9175, 0.636], ["Hf", 0.9124, 0.5145, 0.4109], ["Al", 0.7355, 0.2503, 0.5123], ["O", 0.1617, 0.8344, 0.7729], ["O", 0.2445, 0.5256, 0.5471], ["O", 0.62, 0.5951, 0.3124], ["O", 0.9935, 0.808, 0.2691], ["Hf", 0.5782, 0.4762, 0.3796], ["O", 0.9705, 0.8347, 0.5953], ["O", 0.7204, 0.8193, 0.6313], ["Al", 0.3132, 0.178, 0.6021], ["Al", 0.7828, 0.1633, 0.4053], ["O", 0.6199, 0.3285, 0.3452], ["Al", 0.3979, 0.8957, 0.6427], ["O", 0.5182, 0.5845, 0.7544], ["O", 0.9738, 0.06, 0.292], ["O", 0.2042, 0.987, 0.5724], ["O", 0.4047, 0.7482, 0.6635], ["O", 0.3738, 0.0512, 0.8031], ["O", 0.6601, 0.9509, 0.5702], ["Hf", 0.2205, 0.9335, 0.3945], ["O", 0.4713, 0.6041, 0.6112], ["Hf", 0.9508, 0.7991, 0.7716], ["Al", 0.6767, 0.6141, 0.7762], ["O", 0.2808, 0.2415, 0.7552], ["O", 0.8422, 0.9197, 0.5253], ["H", 0.8627, 0.5598, 0.226], ["H", 0.5626, 0.1985, 0.2152], ["H", 0.1937, 0.3482, 0.259], ["H", 0.2096, 0.4689, 0.2962], ["H", 0.8829, 0.3103, 0.9113], ["H", 0.2158, 0.8347, 0.8023], ["H", 0.462, 0.1241, 0.8119], ["H", 0.8447, 0.0062, 0.8097]]}, "structure_after_r2scan": {"lattice_angstrom": [[11.424, 0.0, 0.0], [-5.712, 9.894, 0.0], [0.0, 0.0, 25.25]], "sites_fractional": [["W", 0.1012, 0.6294, 0.0647], ["Se", 0.7669, 0.2952, 0.9987], ["Se", 0.7659, 0.2944, 0.1296], ["W", 0.266, 0.9617, 0.0649], ["Se", 0.9347, 0.6297, 0.9981], ["Se", 0.9341, 0.6315, 0.1292], ["W", 0.1006, 0.129, 0.0651], ["Se", 0.7658, 0.7958, 0.9984], ["Se", 0.7676, 0.7956, 0.1311], ["W", 0.2666, 0.4622, 0.0655], ["Se", 0.9337, 0.1281, 0.999], ["Se", 0.9337, 0.129, 0.1314], ["W", 0.4339, 0.7959, 0.0652], ["Se", 0.1014, 0.4628, 0.999], ["Se", 0.0993, 0.4623, 0.1315], ["W", 0.4342, 0.2973, 0.0651], ["Se", 0.101, 0.9636, 0.9983], ["Se", 0.0989, 0.9614, 0.1309], ["W", 0.6007, 0.6287, 0.065], ["Se", 0.267, 0.2965, 0.999], ["Se", 0.2668, 0.2955, 0.1315], ["W", 0.7666, 0.962, 0.0651], ["Se", 0.4332, 0.6285, 0.9993], ["Se", 0.4343, 0.629, 0.1315], ["W", 0.5995, 0.1274, 0.0642], ["Se", 0.2676, 0.7959, 0.9988], ["Se", 0.2668, 0.7956, 0.1313], ["W", 0.7669, 0.4628, 0.0641], ["Se", 0.4326, 0.1293, 0.9988], ["Se", 0.4334, 0.129, 0.1305], ["W", 0.9336, 0.7971, 0.0639], ["Se", 0.5998, 0.4626, 0.9983], ["Se", 0.6025, 0.4629, 0.1311], ["W", 0.9344, 0.2955, 0.0647], ["Se", 0.6002, 0.9611, 0.9985], ["Se", 0.6003, 0.9626, 0.1313], ["Hf", 0.9108, 0.1233, 0.534], ["O", 0.1496, 0.6253, 0.6406], ["Al", 0.5258, 0.3212, 0.5062], ["O", 0.9366, 0.6125, 0.7557], ["O", 0.4664, 0.9086, 0.4807], ["Al", 0.5659, 0.1898, 0.6555], ["Al", 0.5198, 0.1938, 0.3925], ["O", 0.4477, 0.1281, 0.6036], ["O", 0.1062, 0.2282, 0.4008], ["O", 0.8222, 0.0499, 0.3697], ["Hf", 0.4048, 0.2322, 0.2802], ["O", 0.8437, 0.7958, 0.3599], ["O", 0.4676, 0.4596, 0.5227], ["O", 0.0546, 0.2101, 0.7113], ["O", 0.9311, 0.107, 0.6161], ["Hf", 0.6495, 0.7741, 0.3389], ["O", 0.0229, 0.8099, 0.689], ["O", 0.6479, 0.4478, 0.7601], ["O", 0.7947, 0.1474, 0.4758], ["O", 0.9479, 0.2905, 0.896], ["Al", 0.5573, 0.5024, 0.5938], ["Hf", 0.5643, 0.7068, 0.6877], ["O", 0.9172, 0.3381, 0.3925], ["O", 0.3069, 0.4711, 0.454], ["Hf", 0.0432, 0.9241, 0.5198], ["Hf", 0.8373, 0.5604, 0.5416], ["O", 0.2167, 0.6154, 0.7521], ["O", 0.47, 0.205, 0.7087], ["O", 0.4457, 0.3463, 0.6324], ["O", 0.7902, 0.7428, 0.7254], ["O", 0.2164, 0.5488, 0.3554], ["Hf", 0.8037, 0.4093, 0.7451], ["O", 0.3539, 0.2084, 0.5249], ["O", 0.2219, 0.2785, 0.5934], ["Al", 0.7054, 0.8013, 0.5592], ["Hf", 0.8324, 0.7107, 0.6484], ["Al", 0.4461, 0.5033, 0.2859], ["O", 0.095, 0.55, 0.4515], ["O", 0.7407, 0.3096, 0.6718], ["O", 0.6306, 0.5596, 0.6637], ["Al", 0.0839, 0.984, 0.2759], ["O", 0.1938, 0.9187, 0.4761], ["O", 0.7017, 0.9027, 0.2825], ["O", 0.3846, 0.1113, 0.3463], ["O", 0.669, 0.8995, 0.7122], ["O", 0.0947, 0.3787, 0.6389], ["O", 0.831, 0.2543, 0.5725], ["Hf", 0.7347, 0.0058, 0.6484], ["Hf", 0.2845, 0.0637, 0.7408], ["O", 0.4071, 0.0537, 0.4354], ["Hf", 0.2887, 0.5625, 0.6243], ["O", 0.5733, 0.0371, 0.6585], ["O", 0.781, 0.5756, 0.4149], ["O", 0.9969, 0.5229, 0.5558], ["Al", 0.8287, 0.0653, 0.2947], ["O", 0.0609, 0.3248, 0.5018], ["O", 0.5269, 0.8194, 0.3859], ["Al", 0.097, 0.2073, 0.6448], ["O", 0.4529, 0.6601, 0.3068], ["O", 0.935, 0.1067, 0.8121], ["Al", 0.4777, 0.5855, 0.4766], ["O", 0.1279, 0.9935, 0.3462], ["Al", 0.488, 0.9426, 0.4126], ["O", 0.8275, 0.2147, 0.2855], ["O", 0.7245, 0.6544, 0.5685], ["O", 0.3261, 0.8365, 0.3723], ["O", 0.4084, 0.3743, 0.3378], ["O", 0.3897, 0.8732, 0.5733], ["O", 0.2704, 0.9054, 0.6746], ["Hf", 0.3775, 0.0194, 0.5207], ["O", 0.981, 0.9313, 0.44], ["Al", 0.9344, 0.7126, 0.325], ["O", 0.2349, 0.1036, 0.248], ["O", 0.5233, 0.3265, 0.436], ["Hf", 0.2456, 0.3216, 0.517], ["Hf", 0.1195, 0.6832, 0.712], ["Hf", 0.77, 0.349, 0.2888], ["O", 0.6224, 0.1098, 0.3927], ["O", 0.4516, 0.3958, 0.2382], ["O", 0.8666, 0.5594, 0.6254], ["Al", 0.0994, 0.1718, 0.7733], ["Al", 0.9462, 0.265, 0.83], ["Al", 0.1038, 0.4962, 0.5159], ["O", 0.837, 0.3043, 0.7951], ["O", 0.9247, 0.7188, 0.4924], ["O", 0.1894, 0.0954, 0.658], ["Al", 0.5112, 0.8556, 0.5357], ["O", 0.8154, 0.4161, 0.4817], ["Al", 0.8945, 0.7551, 0.4245], ["O", 0.0873, 0.0103, 0.7721], ["Hf", 0.9369, 0.4195, 0.6264], ["O", 0.2595, 0.4487, 0.2646], ["O", 0.1125, 0.3336, 0.7994], ["Hf", 0.1368, 0.4127, 0.4102], ["O", 0.8942, 0.5367, 0.3291], ["O", 0.6455, 0.4141, 0.5572], ["Hf", 0.1449, 0.425, 0.7292], ["O", 0.5772, 0.2258, 0.253], ["O", 0.8343, 0.4613, 0.2265], ["O", 0.0313, 0.7398, 0.3889], ["O", 0.5725, 0.1861, 0.51], ["O", 0.3223, 0.4694, 0.6919], ["O", 0.9841, 0.4547, 0.7073], ["O", 0.8115, 0.716, 0.8222], ["O", 0.5556, 0.735, 0.5158], ["Hf", 0.462, 0.3905, 0.712], ["Hf", 0.9978, 0.0433, 0.377], ["Al", 0.3656, 0.7077, 0.3521], ["O", 0.0852, 0.1231, 0.5146], ["O", 0.5721, 0.6196, 0.4188], ["Al", 0.1343, 0.9225, 0.6359], ["Hf", 0.9223, 0.5175, 0.4109], ["Al", 0.7455, 0.2528, 0.5124], ["O", 0.1711, 0.8399, 0.7729], ["O", 0.2554, 0.5311, 0.547], ["O", 0.6292, 0.5945, 0.3118], ["O", 0.003, 0.8087, 0.2697], ["Hf", 0.5889, 0.4771, 0.3789], ["O", 0.9811, 0.836, 0.595], ["O", 0.7331, 0.8248, 0.6316], ["Al", 0.323, 0.1829, 0.6017], ["Al", 0.7929, 0.1653, 0.4052], ["O", 0.6393, 0.3332, 0.3486], ["Al", 0.4077, 0.8993, 0.6428], ["O", 0.5286, 0.5882, 0.7541], ["O", 0.9815, 0.0594, 0.2927], ["O", 0.2137, 0.9925, 0.5724], ["O", 0.4163, 0.7535, 0.6633], ["O", 0.3774, 0.059, 0.8048], ["O", 0.6656, 0.9503, 0.5713], ["Hf", 0.2323, 0.9379, 0.3937], ["O", 0.4836, 0.6113, 0.6108], ["Hf", 0.9602, 0.804, 0.7717], ["Al", 0.6862, 0.6168, 0.7762], ["O", 0.29, 0.2466, 0.7553], ["O", 0.8523, 0.924, 0.5263], ["H", 0.8764, 0.558, 0.2229], ["H", 0.5803, 0.2113, 0.2153], ["H", 0.2031, 0.3594, 0.2501], ["H", 0.2116, 0.4703, 0.2917], ["H", 0.8899, 0.3182, 0.9122], ["H", 0.2248, 0.8435, 0.8031], ["H", 0.4598, 0.1279, 0.8204], ["H", 0.8667, 0.0163, 0.8208]]}, "definitions": "The barrier for holes is the channel's valence edge less the insulator's, and that for electrons is the insulator's conduction edge less the channel's. By our own rule, the glass's valence edge passes over one filled level for every 20 anions, which in oxides usually puts it 0.2 to 0.7 eV under the highest, and with nitrogen can put it further. Its conduction edge passes over up to as many empty levels that are spread over fewer than ten atoms.", "run_times": ["r²SCAN and HSE06 on the channel in our DFT code, 2 runs (3 to 12 atoms): 24 to 45 s each on 16 vCPUs (AMD EPYC, Intel Xeon).", "melt, quench and vibrations of the glass with PET-MAD, 6 runs (110 atoms): 1,183 to 3,055 s each on 4 vCPUs (AMD EPYC, Intel Xeon).", "r²SCAN relaxation of the glass in our DFT code, 6 runs (110 atoms): 103 to 421 s each on 16 vCPUs (AMD EPYC, Intel Xeon).", "levels of the glass in our DFT code, once with HSE06 and twice with dielectric-dependent PBE0, 6 runs (110 atoms): 289 to 497 s each on 16 vCPUs (AMD EPYC).", "melt and quench of the film with PET-MAD, 16 runs (144 atoms): 2,312 to 3,103 s each on 4 vCPUs (AMD EPYC).", "relaxation of the sheet on the film with PET-MAD and D3, 16 runs (180 atoms): 333 to 708 s each on 4 vCPUs (AMD EPYC, Intel Xeon).", "r²SCAN+rVV10 relaxation of the stack in our DFT code, 16 runs (180 atoms): 97 to 566 s each on 16 vCPUs (AMD EPYC, Intel Xeon)."]}